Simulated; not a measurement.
{"formula": "KLiSe", "space_group": "P4/nmm", "property": "large polarons", "method": {"name": "r²SCAN, by Fröhlich's model and Feynman's solution of it, from the band masses, the Born charges and the vibrations at Γ", "program": "dft", "known_error": "In our tests on six simple semiconductors and halides, the electrons' coupling lay within 20% of the value that follows from measurements in five (listed by Devreese, arXiv:cond-mat/0004497) and was half of it in CuCl (whose measured phonon we took from memory), and holes, edges of d or f bands and compounds of Pb, Bi or Po weren't tested."}, "notes": ["Spin–orbit coupling is left out. Where an edge is made of the levels of Se, other than s levels, it can change that carrier's mass severalfold, and the other values change with the mass.", "Masses are in electron masses, at the polar phonons' energy from each band edge, and α is the Fröhlich coupling. The model leaves out short-range forces, which can trap a carrier whatever its α.", "The remaining notes are on the crystal's structure and ground state.", "The gap in r²SCAN is typically 20 to 30% too narrow, by our tests."], "caution": "The crystal's structure or ground state is in some doubt; see the notes after the results.", "structure": {"origin_choice": 2, "cell": {"a": 4.498, "c": 7.227}, "sites": [["K", "2c", 0.25, 0.25, 0.3387], ["Li", "2a", 0.75, 0.25, 0], ["Se", "2c", 0.25, 0.25, 0.8076]], "relaxed_in": "r²SCAN", "starting_structure": "a measured one from the Crystallography Open Database"}, "values": {"electron_frohlich_coupling": 1.74, "electron_polaron_binding_meV": 50, "electron_polaron_mass_m_e": 0.41, "hole_frohlich_coupling": null, "hole_polaron_binding_meV": null, "hole_polaron_mass_m_e": null, "mean_longitudinal_polar_phonon_meV": 28}, "ground_state": {"method": "r²SCAN", "program": "dft", "energy_above_hull_meV_per_atom": 0, "magnetic_order": "none"}, "notes_on_the_results": {"notes": ["ε∞ is 3.71 and ε₀ is 7.84, and 1/ε∞ − 1/ε₀, as a mean over directions, is 0.142. The longitudinal polar modes that screen most lie between 18 and 41 meV.", "Electrons, at Γ: the conductivity mass is 0.30, and α uses ⟨√m⟩² = 0.30. Summed over the polar modes, α is 1.74, and with a mean phonon of 28 meV the length √(ħ/2mω) is 21.2 Å. The polaron is bound by 50.4 meV, and its mass is 0.41.", "Holes, at Z: the conductivity mass is 1.6, and α uses ⟨√m⟩² = 1.8, over 2 bands. Summed over the polar modes, α is 4.33, and with a mean phonon of 27 meV the length √(ħ/2mω) is 8.8 Å. The polaron is bound by 127 meV, and its mass is 11. With the band's anisotropy, the coupling is taken to add to the polaron's mass as α = 5.99 would in a round band. The bands' mixing, which is left out, would make the polaron heavier. By direction and band, the masses run from about 0.43 to 26 or more, so one mass stands for them only roughly. The polaron's mass is unsure, since at so strong a coupling it rises steeply with any error in α, and the carrier may trap itself. None of these numbers for the holes counts as a value, since in r²SCAN another valley at Γ, or a flat stretch of the band, lies within 0.05 eV of their edge, and the model leaves that out.", "The remaining notes are on the crystal's structure and ground state.", "Learned potentials relaxed some other structures of this formula and put them higher, and DFT didn't calculate them, so one may still be lower."]}, "run_times": {"this_property": ["r²SCAN DFPT Γ-point phonons, permittivity and Born charges with their ground state (6 atoms, 64 k-points, further k-points of its own for the field's response): 31 s on 4 vCPUs (AMD EPYC).", "r²SCAN single point with band energies, 4 runs (6 atoms, 64 k-points): from 6 s (bands at 3 k-points) to 9 s (bands at 49 k-points) on 4 vCPUs (AMD EPYC), summing to 30 s.", "Together these used 4.1 vCPU-minutes."]}}